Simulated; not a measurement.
{"formula": "Sr2PbMnBr8", "space_group": "P2/m", "property": "magnetic ordering temperature, exchange couplings and magnons", "method": {"name": "r²SCAN+U+rVV10 (U = 1.7 eV on Mn) fit to collinear orders' energies, with a classical Monte Carlo", "program": "The DFT code and UppASD 6.0.2", "known_error": "On oxides and fluorides with a U it was mostly too low, and came within a quarter of the measured ordering temperature for 7 of 9 in our first test but only 1 of 11 in a second, where it gave 0.1 to 2 times the measured one, and it was far too high for a ferromagnetic iodide."}, "notes": ["The couplings are from the energies of collinear orders, with the relaxed crystal held. 12 runs were made, in cells of up to 24 atoms. The k-meshes have 12 to 16 points.", "The Curie–Weiss temperature is much rougher than an ordering temperature, and can have the wrong sign where couplings compete.", "With the same couplings, quantum spins S would have mean-field and Curie–Weiss temperatures (S + 1)/S times as large as these classical ones.", "With a U the couplings and magnons may still be too strong. Classical spins order too low, which can hide that in the temperature.", "The values leave out spin–orbit coupling.", "The remaining notes are on the crystal's structure and ground state.", "In our tests on five chlorides and bromides, the gap in r²SCAN with a U was up to 1.5 eV too narrow.", "With spin–orbit coupling a gap in r²SCAN+U+rVV10 is usually too narrow, so it needn't be nearer the real one than the gap without.", "r²SCAN+U+rVV10 can choose the wrong magnetic order, or give one to a crystal that really has none."], "caution": "Some of these results are doubtful; see the notes after them.", "values": {"neel_temperature_K": null}, "structure": {"cell": {"a": 6.623, "b": 8.839, "c": 6.945, "beta": 89.85}, "sites": [["Sr", "2i", 0, 0.26, 0], ["Pb", "1g", 0.5, 0, 0.5], ["Mn", "1h", 0.5, 0.5, 0.5], ["Br", "2m", 0.252, 0, 0.8587], ["Br", "2n", 0.2692, 0.5, 0.8264], ["Br", "4o", 0.2654, 0.2749, 0.358]], "relaxed_in": "r²SCAN+U+rVV10 (U = 1.7 eV on Mn)", "starting_structure": "a calculated one from the Alexandria database"}, "ground_state": {"method": "r²SCAN+U+rVV10", "program": "dft", "energy_above_hull_meV_per_atom": 64, "magnetic_order": "antiferromagnetic"}, "notes_on_the_results": {"notes": ["The fit is too poor for any of the figures below to be given as a value. Such a misfit comes from couplings of more than two spins, from orbitals that are filled differently in different orders, or from longer couplings than could be fitted.", "They are fitted to E = −Σ J e·e over pairs of unit vectors, so a positive J favours parallel spins. There are 3 couplings, out to 8.8 Å, which take in those of longer bonds. Of the couplings, 2 are too small to tell from none, and taken as none. The fit misses the energies by 0.11 meV per spin, where those energies span 0.60 meV per spin. The spins are Mn 5.0 μB, by the orders' net moments.", "The chief couplings in meV, each with the first atom's number of such neighbours and how their spins lie: Mn–Mn −0.21 (2 at 8.84 Å, opposed).", "All of one atom's couplings add up to: Mn +0.42 meV. In such a sum each counts as positive where it favours this order. In the model, parallel spins lie 0.42 meV per spin above this order, with the structure held.", "In the model this order is stable against every small turn, so no spiral, canting or other order lies lower.", "In a classical Monte Carlo (UppASD) it orders at 0.05 K, against 1.6 K in mean field. Its couplings of over a twentieth of the strongest join the spins only into chains. The Monte Carlo's figure then rests on what little holds the order together, and on the shape of the sample that was simulated, so it isn't given as a value. Whether and where the real crystal orders would also depend on quantum fluctuations and on the anisotropy, which is left out. The Curie–Weiss temperature is −1.6 K for these classical spins.", "Magnons, by UppASD's linear spin-wave theory without anisotropy: their band is 0.17 meV wide, and long waves travel at 0.23 km/s in the fastest direction. The long waves' speed in the slowest direction couldn't be settled. But the long waves depend too much on distant couplings for that to be given as a value."]}, "run_times": {"this_property": ["r²SCAN+U+rVV10 single point, 12 runs (24 atoms, spin-polarised): from 6 s (12 k-points) to 22 s (16 k-points) on 16 vCPUs (Intel Xeon), summing to 2.9 min.", "UppASD, classical Heisenberg Monte Carlo temperature scan with the model's ground state and spin waves (2 spins and 2 couplings per cell, supercells of some thousands of spins): 28 s on 16 vCPUs (AMD EPYC).", "Together these used 53 vCPU-minutes."]}}